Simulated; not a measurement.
{"formula": "Sr3GeO5", "space_group": "P4/ncc", "property": "point defect", "of": {"defect": "Li on Sr's site", "site": ["Sr", "8f", 0.0559, 0.9441, 0.25]}, "method": {"name": "r²SCAN supercell at one k-point, searched from several starting structures in PBEsol, corrected for its size, and set against HSE06's band edges", "program": "VASP 6.6.1, with our DFT code for the band edges and the permittivity, and pydefect 0.10.1 for the correction", "known_error": "Twenty-four acceptors' levels were 0.26 eV from measured ones on average, and mostly too deep, and localised holes were up to 0.8 eV too deep; formation energies were 0.5 eV off for Schottky and Frenkel pairs, nearly all in halides, and a like calculation of neutral oxygen vacancies was 0.8 eV off."}, "notes": ["The remaining notes are on the crystal's structure and ground state.", "The gap in r²SCAN is typically 20 to 30% too narrow, by our tests."], "caution": "Some of these results are doubtful; see the notes after them.", "structure": {"origin_choice": 2, "cell": {"a": 7.073, "c": 11.117}, "sites": [["Sr", "4c", 0.25, 0.25, -0.0114], ["Sr", "8f", 0.0559, 0.9441, 0.25], ["Ge", "4b", 0.75, 0.25, 0], ["O", "4c", 0.25, 0.25, 0.2079], ["O", "16g", 0.163, 0.5755, 0.4023]], "relaxed_in": "r²SCAN", "starting_structure": "a calculated one from the Materials Project"}, "values": {"host_band_gap_eV": 4.62, "stable_charges": [0, -1], "further_charges_may_be_stable": true, "transition_levels": [{"charges": "0/-1", "above_valence_band_eV": 1.32, "below_conduction_band_eV": 3.31, "kind": "hole localised at the defect"}], "formation_energy_with_fermi_level_at_valence_band_top_eV": {"0": 1.39, "-1": 2.71}, "formation_energy_with_fermi_level_in_mid_gap_eV": 0.4, "growth_for_these_energies": {"favours_the_defect": "most", "chemical_potentials_from_elements_at_0_K_eV": {"Li": -2.57, "Sr": -4.85}, "in_equilibrium_with": ["the phases into which the crystal would decompose, in its place", "O₂ gas at 1000 K and 1 bar", "solid SrO from the Materials Project", "solid Sr₂GeO₄ from the Materials Project", "solid Li₂SrGeO₄ (structure by analogy)"]}, "unpaired_electrons": {"0": 1, "-1": 0}, "capture_of_a_carrier": {"charge_before": 0, "captures": "electron", "zero_phonon_line_eV": 3.31, "relaxation_energy_eV": 1.11, "mean_phonon_energy_meV": 38, "huang_rhys_factor": 29.0, "classical_barrier_to_nonradiative_capture_eV": 1.08, "emission_peak_if_radiative_eV": 2.19, "emission_width_at_300_K_eV": 0.61}}, "ground_state": {"method": "r²SCAN", "program": "our DFT code", "energy_above_hull_meV_per_atom": 6, "magnetic_order": "none"}, "notes_on_the_results": {"notes": ["Charges from +1 to −1 were calculated, in a supercell of 72 atoms whose images lie 10.0 Å apart. There, at one mean-value k-point, away from Γ, VASP relaxed ten defect structures with PBEsol, and then, with r²SCAN, the best at each charge that the defect held. A relaxation stops, often at its first step in the second functional, once it is predicted to gain under 4 meV more in the first or 8 meV in the second, and that gain is counted. One that runs out of steps may have up to 50 meV left. The size correction (after Kumagai and Oba) uses a static permittivity of 11.0 to 14.0 by axis. Of two sites it is on the one that is lowest at a charge of −1, by 0.43 eV in PBEsol. Its other charges were started only there, and on another site its levels may differ.", "Aligned by the mean electrostatic potential, HSE06's valence-band top lies 0.75 eV below r²SCAN's, and its conduction-band bottom 0.21 eV above r²SCAN's, whose gap is 3.67 eV with the supercell's settings. Unless it is said below, a deep level stays put while those edges move, so its depth changes by that edge's shift.", "At the level (0/−1) the hole is localised on a single O (one with 5 Sr neighbours). Its energy is taken from the orbital that it empties, in the distorted cell with that orbital filled, since r²SCAN would spread it out, and moves with the valence-band top from r²SCAN to HSE06. It isn't known whether the defect can turn positive, since no starting structure put a second hole into the first one's distortion.", "At a charge of −1, it has 3 O at 1.93 to 2.10 Å, where Sr had 6 O at 2.47 to 2.62 Å (of which 3 O are now 3.22 to 3.38 Å away), and lies 0.8 Å off the site. At a charge of 0 the defect has the localised hole. 88% of its orbital is on one O. The O's 5 bonds to Sr, of 2.39 to 3.08 Å, lengthen by between 0.07 and 0.20 Å.", "These energies put the crystal 6 meV per atom above its competing phases of other formulas, which is within the functional's error, so it is taken as level with them, which narrows the chemical potentials' range or fixes them.", "At a charge of 0 the defect can capture an electron from the conduction-band bottom, which frees 3.31 eV. The atoms then move, by 3.8 amu^½ Å in mass-weighted distance, and give 1.11 eV to phonons, so the emission peaks at 2.19 eV. Of that relaxation, 0.42 eV is the correction for the cell's size, mostly for the ions' polarisation beyond it. The motion and its forces are only those within the cell. By the forces that set off that motion, the phonons' mean energy is 38 meV, and so the Huang–Rhys factor is 29. That makes the band 0.49 eV wide at half its height in the cold, and 0.61 eV at 300 K. The two states' parabolas cross 1.1 eV up, which is the classical barrier to capture without light. Any error in HSE06's gap passes into these energies. Stiff modes rule the phonons' mean energy, so the Huang–Rhys factor is a lower bound. The electron is taken from its band's edge, though by this method it first traps itself in this crystal, by 0.43 eV, which would lower the zero-phonon line by as much. In our tests in GaN, this method's emission peaks were 0.15 to 0.9 eV too low.", "By this method a hole also traps itself in the perfect crystal, by 0.84 eV, so no more than the rest of its depth binds it to the defect.", "O₂ is taken as no richer than at 1000 K and 1 bar, and all else is at 0 K. With the Fermi level less than 1.91 eV below the conduction-band bottom its energy is below zero, so it would form until it had pushed the Fermi level back.", "Only the nearest neighbours are listed, so longer bonds may be left out. HSE06 often makes so wide a gap too narrow, by a few tenths of an eV or, in the widest, by over 2 eV, so levels may lie further from one edge or both than is given, and one just inside the true gap may be missed. The edges' error also passes into the formation energies of charged states, and of those with a shallow or localised carrier.", "The remaining notes are on the crystal's structure and ground state.", "The crystal's relaxation moved far from the starting structure."]}, "run_times": {"this_property": ["Our DFT code, r²SCAN single point (36 atoms, 16 k-points): 11 s on 4 vCPUs (AMD EPYC).", "Our DFT code, HSE06 single point with band energies (36 atoms, 18 k-points, bands at 1 k-point): 2.1 min on 16 vCPUs (AMD EPYC).", "Our DFT code, r²SCAN single point with band energies (36 atoms, 32 k-points, bands at 4 k-points): 17 s on 4 vCPUs (AMD EPYC).", "Our DFT code, r²SCAN DFPT Γ-point phonons, permittivity and Born charges with their ground state (36 atoms, 16 k-points, further k-points of its own for the field's response): 82 s on 16 vCPUs (AMD EPYC).", "pydefect, finite-size charge corrections, 24 runs: 2 to 4 s each on 4 vCPUs, summing to 62 s.", "Its runs, timed or not, include those on the perfect crystal, and any on an element, but not those behind its hull of competing phases."]}}